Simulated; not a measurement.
{"formula": "Fe5Co", "space_group": "Cmmm", "property": "orbital make-up of the electronic states", "method": {"name": "r²SCAN, with Löwdin's projections of the states", "program": "our DFT code", "known_error": "In our tests on 61 crystals, our DFT code and VASP agreed within 0.05 eV on a centre and 1 point on a share nine times in ten, but another choice of orbitals often changes a share by 10 to 60% of itself, and typically moves a centre by 0.1 eV, or by 0.3 for an early metal's d and 0.7 for a metal's p."}, "notes": ["Our DFT code projects the states on free atoms' orbitals, made orthogonal by Löwdin's method, and our own script averages over energy, so counts and shares are approximate.", "A shell's centre is the mean energy of the middle 80% of its filled states, over all its element's atoms, and its marks are the means around their 10% and 90% points. Its count includes its share of the bonds, so a formally empty shell has one too.", "Energies are from the Fermi level, and states are counted down to −12 eV. A shell may have gaps between its marks, so its centre is a mean and needn't be a level. Weight in a distant band can pull a mark far out, and the centre too.", "Densities of states are of both spins, and are converged to about 5%, except beside narrow peaks and in dips. Those at the Fermi level are averaged over about 0.1 eV, so beside a steep edge they take in its tail.", "The rest of the states lies in shells that aren't named, such as most elements' outer s, or in no orbital, as between the atoms. Most metals' empty p shells aren't projected on, so their neighbours' counts and shares take in part of that weight.", "The remaining notes are on the crystal's structure and ground state.", "r²SCAN puts the magnetic metals Cr, Fe and Co too low in energy beside many of their compounds, so one that has been made can seem unstable, most of all where that element is among its competing phases.", "r²SCAN can give a metal moments that are too large, or that the real one lacks, and can choose the wrong order."], "structure": {"cell": {"a": 4.028, "b": 12.098, "c": 2.844}, "sites": [["Fe", "2a", 0, 0, 0], ["Fe", "4i", 0, 0.3358, 0], ["Fe", "4j", 0, 0.168, 0.5], ["Co", "2c", 0.5, 0, 0.5]], "relaxed_in": "r²SCAN", "starting_structure": "a calculated one from the Alexandria database"}, "values": {"filled_shells": {"Fe 3d": {"electrons_per_atom": 6.8, "centre_eV": -2.41, "lower_mark_eV": -4.5, "upper_mark_eV": -0.7}, "Co 3d": {"electrons_per_atom": 7.8, "centre_eV": -2.51, "lower_mark_eV": -4.5, "upper_mark_eV": -1.1}}, "states_at_the_fermi_level_per_eV_per_atom": 0.54, "mean_states_per_eV_per_atom_in_ranges_from_the_fermi_level": {"−1.5 to 0 eV": 1.37, "−0.3 to 0 eV": 0.7, "0 to 0.3 eV": 0.39, "0 to 1.5 eV": 0.5}, "shares_at_the_fermi_level_percent": {"Fe 3d": 80, "Co 3d": 7, "the rest": 13}, "states_at_the_fermi_level_per_eV_per_atom_of_its_element": {"Fe 3d": 0.52, "Co 3d": 0.21}}, "ground_state": {"method": "r²SCAN", "program": "our DFT code", "energy_above_hull_meV_per_atom": 5, "magnetic_order": "ferromagnetic"}, "notes_on_the_results": {"notes": ["Within 1.5 eV of the Fermi level the density of states, per eV and atom and averaged over about 0.1 eV, is highest (2.18) at the lower end of that range. Within 1.5 eV of the Fermi level it is lowest (0.29) at +0.80 eV."]}, "run_times": {"this_property": ["Our DFT code, r²SCAN single point with density of states (6 atoms, 972 k-points, 6,647-point k-mesh for the density of states, spin-polarised): 67 s on 16 vCPUs (AMD EPYC)."]}}